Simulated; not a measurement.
{"formula": "KAmO3", "space_group": "Pm-3m", "property": "orbital make-up of the electronic states", "method": {"name": "r²SCAN, with Löwdin's projections of the states", "program": "our DFT code", "known_error": "In our tests on 61 crystals, our DFT code and VASP agreed within 0.05 eV on a centre and 1 point on a share nine times in ten, but another choice of orbitals often changes a share by 10 to 60% of itself, and typically moves a centre by 0.1 eV, or by 0.3 for an early metal's d and 0.7 for a metal's p."}, "notes": ["Our DFT code projects the states on free atoms' orbitals, made orthogonal by Löwdin's method, and our own script averages over energy, so counts and shares are approximate.", "A shell's centre is the mean energy of the middle 80% of its filled states, over all its element's atoms, and its marks are the means around their 10% and 90% points. Its count includes its share of the bonds, so a formally empty shell has one too.", "What a shell has below the lowest energy that is counted, as in the 2s bands of N, O and F, is left out, so its count can be short.", "Energies are from the valence-band top, and states are counted down to −12 eV, or −17 for K 3p. A shell may have gaps between its marks, so its centre is a mean and needn't be a level. Weight in a distant band can pull a mark far out, and the centre too.", "In reality the 5f states of Am are much changed by spin–orbit coupling and by correlation, which are left out, so their figures are only a rough guide.", "The shares of the highest filled and the lowest empty state are means over any states that are degenerate with them. Those within 0.3 eV can differ, since a flatter band nearby can outweigh that state.", "The rest of the states lies in shells that aren't named, such as most elements' outer s, or in no orbital, as between the atoms. Most metals' empty p shells aren't projected on, so their neighbours' counts and shares take in part of that weight.", "The d shell of Am is wide enough to take in part of the neighbours' states, so its weight in the filled states can be too high.", "The remaining notes are on the crystal's structure and ground state.", "Nearly all the compounds of Am from which the hull is built are copies of like elements' compounds, so a missing competing phase is likelier than usual.", "A partly filled 5f shell has several states in r²SCAN, and a calculation can end in one that is up to 0.1 eV per atom above the lowest, with another gap and another ranking of the magnetic orders. In our tests against measurement, r²SCAN bound trivalent americium too weakly, by about 0.8 eV for each Am atom, and tetravalent by 0.4. So it can make americium divalent where it really isn't.", "r²SCAN puts the filled 5f levels of americium too high and the empty ones too low, so the real gap may be much wider than r²SCAN's, as it was by 1.5 to 2 eV in our tests of three dioxides.", "With spin–orbit coupling a gap in r²SCAN is usually too narrow, so it needn't be nearer the real one than the gap without.", "r²SCAN can choose the wrong magnetic order, or give one to a crystal that really has none."], "caution": "The crystal's structure or ground state is in some doubt; see the notes after the results.", "values": {"filled_shells": {"K 3p": {"electrons_per_atom": 5.9, "centre_eV": -12.08, "lower_mark_eV": -12.1, "upper_mark_eV": -12.0}, "Am 6d": {"electrons_per_atom": 1.5, "centre_eV": -3.26, "lower_mark_eV": -4.2, "upper_mark_eV": -2.0}, "Am 5f": {"electrons_per_atom": 5.8, "centre_eV": -1.46, "lower_mark_eV": -3.0, "upper_mark_eV": -0.3}, "O 2p": {"electrons_per_atom": 4.6, "centre_eV": -2.41, "lower_mark_eV": -3.9, "upper_mark_eV": -0.9}}, "shares_within_0.3_eV_of_the_valence_band_top_percent": {"Am 5f": 50, "O 2p": 47, "the rest": 2}, "shares_within_0.3_eV_of_the_conduction_band_bottom_percent": {"Am 5f": 69, "O 2p": 24, "Am 6d": 1, "the rest": 6}, "shares_of_the_highest_filled_state_percent": {"O 2p": 54, "Am 5f": 44, "the rest": 2}, "shares_of_the_lowest_empty_state_percent": {"Am 5f": 77, "O 2p": 16, "the rest": 6}}, "structure": {"cell": {"a": 4.234}, "sites": [["K", "1a", 0, 0, 0], ["Am", "1b", 0.5, 0.5, 0.5], ["O", "3c", 0, 0.5, 0.5]], "relaxed_in": "r²SCAN", "starting_structure": "a guess, made by putting other elements into another crystal's structure, with its cell estimated from like compounds, by learned potentials and a fit to DFT's volumes"}, "ground_state": {"method": "r²SCAN", "program": "our DFT code", "energy_above_hull_meV_per_atom": 3, "magnetic_order": "antiferromagnetic"}, "notes_on_the_results": {"notes": ["The highest energy at which K 3p holds most of the states is −11.99 eV, and the next band begins 7.30 eV above that.", "The remaining notes are on the crystal's structure and ground state.", "The ground state's moments on americium are the spins alone, without the orbital moments that spin–orbit coupling brings. The real moments on americium, and their order, may be quite different, or they may vanish."]}, "run_times": {"this_property": ["Our DFT code, r²SCAN single point with density of states (10 atoms, 5×5×5 k-mesh, 12×12×12 k-mesh for the density of states, spin-polarised): 17 s on 16 vCPUs (Intel Xeon)."]}}